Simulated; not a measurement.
{"formula": "Sr3Th2ZrAs6", "space_group": "C2/m", "property": "Bader charges", "method": {"name": "r²SCAN+rVV10, with Bader's analysis of the density", "program": "our DFT code", "known_error": "In our tests on over 100 crystals, our DFT code's and VASP's mean charges of an element differed by 0.01 e in the median, and by about 0.3 e at most, in perchlorates, where our DFT code's match a calculation with all the electrons."}, "notes": ["A Bader charge is not an oxidation state: in a salt it's usually smaller, and in an alloy it also counts how the atoms share the space.", "Our own script averages the atoms' charges, and gives any maximum of the density on a bond between two like atoms of a non-metal or metalloid to those atoms.", "The values leave out spin–orbit coupling.", "The remaining notes are on the crystal's structure and ground state.", "With spin–orbit coupling a gap in r²SCAN+rVV10 is usually too narrow, so it needn't be nearer the real one than the gap without."], "caution": "The crystal's structure or ground state is in some doubt; see the notes after the results.", "structure": {"cell": {"a": 7.354, "b": 12.741, "c": 7.535, "beta": 109.04}, "sites": [["Sr", "2a", 0, 0, 0], ["Sr", "4g", 0, 0.3312, 0], ["Th", "4h", 0, 0.1663, 0.5], ["Zr", "2d", 0, 0.5, 0.5], ["As", "4i", 0.2563, 0, 0.7227], ["As", "8j", 0.2334, 0.3406, 0.7223]], "relaxed_in": "r²SCAN+rVV10", "starting_structure": "a calculated one from the Alexandria database"}, "values": {"mean_charges_e": {"Sr": 1.42, "Th": 2.01, "Zr": 1.87, "As": -1.69}, "mean_basin_volumes_Å3": {"Sr": 19.6, "Th": 23.0, "Zr": 15.4, "As": 35.6}}, "ground_state": {"method": "r²SCAN+rVV10", "program": "our DFT code", "energy_above_hull_meV_per_atom": 22, "magnetic_order": "none"}, "notes_on_the_results": {"notes": ["The remaining notes are on the crystal's structure and ground state.", "In r²SCAN+rVV10, a gap as narrow as this crystal's is often half the real one, or less."]}, "run_times": {"this_property": ["Our DFT code, r²SCAN+rVV10 single point with Bader charges (12 atoms, 5×5×5 k-mesh): 21 s on 16 vCPUs (Intel Xeon)."]}}